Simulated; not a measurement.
{"formula": "RbDyZnTe3", "space_group": "Cmcm", "property": "dielectric response", "method": {"name": "r²SCAN perturbation theory for the field, and r²SCAN+rVV10 finite displacements for the vibrations, at 0 K", "program": "our DFT code", "known_error": "In our tests against measurements, in r²SCAN, electronic permittivities of main-group and closed-shell compounds were typically 4% too high (65 crystals), and static ones under 20 were 4% off (85, mostly measured at room temperature), but no tested crystal had 4f in the core without being an oxide."}, "notes": ["The indices and the reflectance, at normal incidence, hold well below the gap and above the vibrations, and the polarisability is by Clausius and Mossotti's relation. A single permittivity is a mean over directions, and the single index and the reflectance follow from the mean electronic permittivity. The principal indices are listed lowest first, and the birefringence is their spread.", "Tensors have x along a and y in the plane of a and b, and a Born tensor is that of the atom at its site's listed position, with a row for each direction of the field. An element's sites are numbered in the structure's order.", "The listed frequencies are harmonic, at Γ and transverse, with each degenerate set given once. Stability away from Γ wasn't calculated.", "The values leave out spin–orbit coupling.", "The remaining notes are on the crystal's structure and ground state.", "Dy is calculated as trivalent, with its 4f electrons held in the core, so their moment and levels are left out. Its PAW file is pslibrary's, regenerated with an added f projector that was set by agreement with VASP.", "The gap in r²SCAN+rVV10 is typically 20 to 30% too narrow, by our tests.", "With spin–orbit coupling a gap in r²SCAN+rVV10 is usually too narrow, so it needn't be nearer the real one than the gap without.", "The ground state's values with spin–orbit coupling are our DFT code's without it, plus the changes that VASP finds in r²SCAN, since our DFT code can't add it with our PAW files that hold 4f electrons in the core."], "caution": "The crystal's structure or ground state is in some doubt; see the notes after the results.", "values": {"static_permittivity": 11.9, "electronic_permittivity": 6.23, "ionic_permittivity": 5.63, "refractive_index": 2.5, "principal_refractive_indices": [2.2, 2.629, 2.636], "birefringence": 0.437, "reflectance_below_the_gap": 0.183, "electronic_polarisability_Å3_per_formula_unit": 30.6, "static_permittivity_tensor": [[14.0, 0, 0], [0, 7.12, 0], [0, 0, 14.5]], "electronic_permittivity_tensor": [[6.95, 0, 0], [0, 4.84, 0], [0, 0, 6.91]], "born_charges_e": [{"site": "Rb", "mean": 1.37, "tensor": [[1.08, 0, 0], [0, 1.78, 0], [0, 0, 1.26]]}, {"site": "Dy", "mean": 3.59, "tensor": [[4.55, 0, 0], [0, 1.65, 0.5], [0, 0.44, 4.56]]}, {"site": "Zn", "mean": 1.52, "tensor": [[1.95, 0, 0], [0, 0.71, 0], [0, 0, 1.89]]}, {"site": "Te1", "mean": -2.21, "tensor": [[-2.29, 0, 0], [0, -1.13, 0], [0, 0, -3.22]]}, {"site": "Te2", "mean": -2.13, "tensor": [[-2.65, 0, 0], [0, -1.51, 0.07], [0, 0.1, -2.25]]}], "infrared_active_frequencies_cm-1": [27, 58, 63, 64, 68, 72, 81, 98, 106, 123, 125, 127, 135, 144, 185, 188], "permittivity_that_each_adds": [0.12, 0.03, 0.0, 0.04, 0.92, 0.01, 0.55, 0.0, 1.8, 0.03, 1.14, 0.51, 0.19, 0.1, 0.08, 0.1], "other_optical_frequencies_cm-1": [40, 47, 48, 54, 64, 71, 76, 94, 98, 105, 110, 118, 125, 127, 135, 165, 189], "highest_polar_longitudinal_frequency_cm-1": 196}, "structure": {"cell": {"a": 4.369, "b": 15.958, "c": 11.58}, "sites": [["Rb", "4c", 0, 0.2525, 0.25], ["Dy", "4a", 0, 0, 0], ["Zn", "4c", 0, 0.5389, 0.25], ["Te", "4c", 0, 0.9357, 0.25], ["Te", "8f", 0, 0.3716, 0.5591]], "relaxed_in": "r²SCAN+rVV10", "starting_structure": "a calculated one from the Open Quantum Materials Database"}, "ground_state": {"method": "r²SCAN+rVV10", "program": "our DFT code", "energy_above_hull_meV_per_atom": 0, "magnetic_order_without_4f_moments": "none"}, "notes_on_the_results": {"notes": ["Of the 5.63 that the ions add to the mean permittivity, 1.80 comes from the vibration at 106 cm⁻¹ (kinetic energy 51% Te and 46% Dy), 1.14 from that at 125 cm⁻¹ (44% Te, 43% Dy and 12% Zn) and 0.92 from that at 68 cm⁻¹ (36% Te, 30% Rb, 21% Dy and 12% Zn). The lowest vibration that adds 0.1 or more is at 27 cm⁻¹ (44% Te, 32% Dy and 24% Rb), and adds 0.12. The polar vibrations' mean frequency, weighted by what each adds and taken over inverse squares, is 86 cm⁻¹.", "The lowest optical vibration's kinetic energy is 44% Te, 32% Dy and 24% Rb, and the highest one's 71% Zn and 28% Te.", "The structure's symmetry forbids piezoelectricity.", "The remaining notes are on the crystal's structure and ground state.", "The ground state's band edges weren't searched for again with spin–orbit coupling, so its gap with that may be too wide."]}, "run_times": {"this_property": ["Our DFT code, r²SCAN+rVV10 finite-difference Γ-point phonons with their ground state (12 atoms, 48 k-points): 6.9 min on 16 vCPUs (AMD EPYC).", "Our DFT code, r²SCAN DFPT permittivity and Born charges with their ground state (12 atoms, 48 k-points, 768-point k-mesh for the field's response in a reduced basis): 7.0 min on 16 vCPUs (AMD EPYC).", "Together these used 3.7 vCPU-hours."]}}